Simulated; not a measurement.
{"formula": "LaMgCuAg", "space_group": "F-43m", "property": "orbital make-up of the electronic states", "method": {"name": "r²SCAN, with Löwdin's projections of the states", "program": "our DFT code", "known_error": "In our tests on 61 crystals, our DFT code and VASP agreed within 0.05 eV on a centre and 1 point on a share nine times in ten, but another choice of orbitals often changes a share by 10 to 60% of itself, and typically moves a centre by 0.1 eV, or by 0.3 for an early metal's d and 0.7 for a metal's p."}, "notes": ["Our DFT code projects the states on free atoms' orbitals, made orthogonal by Löwdin's method, and our own script averages over energy, so counts and shares are approximate.", "A shell's centre is the mean energy of the middle 80% of its filled states, over all its element's atoms, and its marks are the means around their 10% and 90% points. Its count includes its share of the bonds, so a formally empty shell has one too.", "Energies are from the Fermi level, and states are counted down to −12 eV, or −17 for La 5d. A shell may have gaps between its marks, so its centre is a mean and needn't be a level. Weight in a distant band can pull a mark far out, and the centre too.", "Densities of states are of both spins, and are converged to about 5%, except beside narrow peaks and in dips. Those at the Fermi level are averaged over about 0.1 eV, so beside a steep edge they take in its tail.", "The rest of the states lies in shells that aren't named, such as most elements' outer s, or in no orbital, as between the atoms. Most metals' empty p shells aren't projected on, so their neighbours' counts and shares take in part of that weight.", "The d shell of La is wide enough to take in part of the neighbours' states, so its weight in the filled states and at the Fermi level can be too high.", "The f shell of La is empty in the free atom, so its count is mixed in from other states, and its weight in the filled states and at the Fermi level depends much on the projection."], "structure": {"cell": {"a": 7.071}, "sites": [["La", "4a", 0, 0, 0], ["Mg", "4b", 0.5, 0.5, 0.5], ["Cu", "4c", 0.25, 0.25, 0.25], ["Ag", "4d", 0.75, 0.75, 0.75]], "relaxed_in": "r²SCAN", "starting_structure": "a calculated one from the Alexandria database"}, "values": {"filled_shells": {"La 5d": {"electrons_per_atom": 2.9, "centre_eV": -1.78, "lower_mark_eV": -4.7, "upper_mark_eV": -0.1}, "La 4f": {"electrons_per_atom": 0.1, "centre_eV": -1.98, "lower_mark_eV": -5.1, "upper_mark_eV": -0.1}, "Cu 3d": {"electrons_per_atom": 9.7, "centre_eV": -2.74, "lower_mark_eV": -3.1, "upper_mark_eV": -2.3}, "Ag 4d": {"electrons_per_atom": 9.7, "centre_eV": -5.15, "lower_mark_eV": -5.4, "upper_mark_eV": -4.7}}, "states_at_the_fermi_level_per_eV_per_atom": 1.07, "mean_states_per_eV_per_atom_in_ranges_from_the_fermi_level": {"−1.5 to 0 eV": 0.46, "−0.3 to 0 eV": 0.71, "0 to 0.3 eV": 0.78, "0 to 1.5 eV": 0.47}, "shares_at_the_fermi_level_percent": {"La 5d": 58, "Cu 3d": 4, "La 4f": 3, "Ag 4d": 2, "the rest": 32}, "states_at_the_fermi_level_per_eV_per_atom_of_its_element": {"La 5d": 2.49, "La 4f": 0.14, "Cu 3d": 0.17, "Ag 4d": 0.093}}, "ground_state": {"method": "r²SCAN", "program": "our DFT code", "energy_above_hull_meV_per_atom": 75, "magnetic_order": "none"}, "notes_on_the_results": {"notes": ["Within 1.5 eV of the Fermi level the density of states, per eV and atom and averaged over about 0.1 eV, is highest (1.07) at the Fermi level. It stays above half of that from −0.23 to +0.23 eV. Within 1.5 eV of the Fermi level it is lowest (0.28) at +0.65 eV."]}, "run_times": {"this_property": ["Our DFT code, r²SCAN single point with density of states (4 atoms, 9×9×9 k-mesh, 16×16×16 k-mesh for the density of states): 25 s on 4 vCPUs (AMD EPYC)."]}}